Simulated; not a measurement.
{"formula": "Y4AsSe3", "space_group": "Pm-3m", "property": "vacancy", "of": {"defect": "Y vacancy", "site": ["Y", "1a", 0, 0, 0], "charge": 0}, "method": {"name": "r²SCAN supercell, relaxed in a fixed cell", "program": "dft", "known_error": "In 25 pure metals the vacancy's energy was 0.3 eV from the measured one on average and up to 1.1 eV off; no alloy or metallic compound was checked, and of magnetic compounds only two oxides, whose O vacancies were 0.3 and 0.9 eV too high."}, "notes": ["It is in a supercell of 48 atoms that repeats every 10.0 Å.", "Its cell was run without spin, so no moment was looked for.", "In the compound the chemical potential of Y is at most its element's, and wherever it is lower, the vacancy costs less by as much.", "An element's sites are numbered in the order in which the structure lists them."], "values": {"formation_energy_with_its_atom_put_in_its_element_eV": 0.56, "the_same_with_no_atom_moved_eV": 0.59, "element_as": "hcp Y (space group P6_3/mmc, ferromagnetic in r²SCAN, unlike the real metal; the moments lower that metal by about 40 meV per Y atom)", "change_of_net_moment_muB": null}, "structure": {"cell": {"a": 5.772}, "sites": [["Y", "1a", 0, 0, 0], ["Y", "3c", 0, 0.5, 0.5], ["As", "1b", 0.5, 0.5, 0.5], ["Se", "3d", 0.5, 0, 0]], "relaxed_in": "r²SCAN", "starting_structure": "a calculated one from the Alexandria database"}, "ground_state": {"method": "r²SCAN", "program": "dft", "energy_above_hull_meV_per_atom": 4, "magnetic_order": "none"}, "notes_on_the_results": {"notes": ["Of the sites that DFT relaxed, the cheapest is Y1. The energy with no atom moved is rough, since it adds the gain by relaxing as found on the relaxation's coarser k-points.", "Relaxing moves the nearest atoms: 6 Se by under 0.01 Å on average.", "The final run's finer k-points raised the vacancy's energy by 0.21 eV, which is included. A learned potential (PET-OMat) gave DFT its first guesses, and found no other low minimum by pushing the atoms around this vacancy. Also relaxed: Y2, 1.08 eV higher (its largest move is Y's 0.03 Å). That comparison is only on the relaxation's coarser k-points."]}, "run_times": {"this_property": ["The learned potential PET-OMat, relaxations of a supercell with a vacancy (47 atoms, 2 defect positions): 23 s on 16 vCPUs (AMD EPYC).", "r²SCAN relaxation in a fixed cell, 3 runs (18 k-points): from 25 s (47 atoms, 4 steps) to 65 s (47 atoms, 5 steps) on 16 vCPUs (Intel Xeon), summing to 1.9 min.", "r²SCAN single point, 2 runs (8 atoms): 4 s (108 k-points) and 38 s (864 k-points) on 4 vCPUs (AMD EPYC).", "r²SCAN single point, 3 runs (47 atoms): from 16 s (18 k-points) to 70 s (144 k-points) on 16 vCPUs (Intel Xeon), summing to 1.8 min.", "Together these used 69 vCPU-minutes.", "Its runs, timed or not, include those on the perfect crystal, but not any shared ones behind its element's energy."]}}